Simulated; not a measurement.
{"formula": "TiCoBi", "space_group": "F-43m", "property": "refractive index and optical absorption", "method": {"name": "r²SCAN by independent particles, moved to HSE06's gap, without excitons, local fields, phonons or spin–orbit coupling", "program": "dft", "known_error": "In our tests on 54 crystals with direct gaps over 1.2 eV, it missed the refractive index measured below the gap by 3% on average, while Abbe numbers were about a quarter too high, and absorption near the edge was often only half the measured."}, "notes": ["If p, d or f levels of Bi form a band edge, spin–orbit coupling mixes them, which can brighten a weak or forbidden transition, though not one that parity forbids.", "The onsets share the error of HSE06's gap. In our tests on eight compounds of Cr, Fe, Co or Ni without moments, HSE06's gap was always wider than the measured one, by 0.5 to 2.3 eV, about as much as it lay above plain r²SCAN's.", "Coordinates of k are in the reciprocal axes of the conventional cell.", "The remaining notes are on the crystal's structure and ground state.", "r²SCAN puts the magnetic metals Cr, Fe and Co too low in energy beside many of their compounds, so one that has been made can seem unstable, most of all where that element is among its competing phases."], "caution": "Some of these results are doubtful; see the notes after them.", "values": {"refractive_index_at_long_wavelengths": 4.29, "electronic_permittivity": 18.4, "refractive_index_at_589_nm": 6.69, "abbe_number": null, "onset_of_direct_absorption_at_1_per_μm_eV": 2.17, "onset_above_band_gap_eV": 1.02, "onset_of_direct_absorption_at_10_per_μm_eV": 2.18, "direct_absorption_at_589_nm_per_μm": 0, "efficiency_of_an_ideal_solar_cell_0.5_μm_thick_by_direct_absorption_percent": 8.4}, "structure": {"cell": {"a": 5.987}, "sites": [["Ti", "4a", 0, 0, 0], ["Co", "4c", 0.25, 0.25, 0.25], ["Bi", "4b", 0.5, 0.5, 0.5]], "relaxed_in": "r²SCAN", "starting_structure": "a calculated one, made by putting other elements into a structure from the Materials Project or the Crystallography Open Database and relaxing it with the learned potential PET-OMat"}, "ground_state": {"method": "r²SCAN", "program": "dft", "energy_above_hull_meV_per_atom": 1, "magnetic_order": "none"}, "notes_on_the_results": {"notes": ["Every transition is moved up by 0.41 eV, which makes the least direct gap 2.17 eV, as in HSE06. The band gap in HSE06 is 1.15 eV, and without phonons nothing is absorbed between the two.", "The transition across r²SCAN's least direct gap, at a point near k = (0.25, 0.17, 0), is weak: its Kane energy 2|p|²/m is 0.64 eV, as a mean over polarisations. The first transition at that point whose mean Kane energy is 1 eV or more lies 0.85 eV higher. But absorption is strong just above that gap, so the transition across the least direct gap doesn't describe the edge.", "Up to 9 eV, the mean ε₂, smoothed, has 5 peaks, of which the lowest in energy and the most prominent are 52 at 2.4 eV, 22 at 3.9 eV, 15 at 5.2 eV and 8.1 at 8.0 eV.", "The index doesn't rise from 656 nm to 486, where it is 5.63 and 5.17, so it has no Abbe number.", "Sunlight (AM1.5G) offers 42.5 mA/cm² above the band gap of 1.15 eV, of which a film 500 nm thick on a mirror, with no reflection at its front, absorbs 11.1 by direct transitions. With only the radiative loss of a perfect absorber with that gap, a film's efficiency would be 8.4%. With so indirect a gap a real film also absorbs with a phonon's help, as silicon does, and could be far more efficient.", "Spin–orbit coupling, which is left out, narrows the least direct gap by 0.08 eV, and may move the onsets by as much. The absorption at 589 nm could then be much stronger.", "The remaining notes are on the crystal's structure and ground state.", "Spin–orbit coupling narrows the gap in r²SCAN little, if at all. In our tests on such compounds of Pb, Bi or Po, that gap was typically 20 to 30% narrower than HSE06's, which may itself be too wide."]}, "run_times": {"this_property": ["HSE06 single point with band energies (3 atoms, 7×7×7 k-mesh, bands at 6 k-points): 13 s on 16 vCPUs (AMD EPYC).", "r²SCAN single point with independent-particle optics, 2 runs (3 atoms, 7×7×7 k-mesh): 6 s (1 k-point for the optics, 16 empty bands) and 14 s (22 empty bands) on 4 vCPUs (AMD EPYC).", "Together these used 4.8 vCPU-minutes."]}}